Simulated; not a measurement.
{"series": "Ions by the loss of Et from BMeₙEt, in the gas", "what_changes": "the number of Me ligands, n", "about": "These values are gathered from the members' own records, and the series may have further members that aren't given here. A pair of members is compared in the methods that have both. The methods disagree on it if two put it in opposite orders, each by more than any stated margin, and it's otherwise too close to tell if one is within that margin. Signs are counted likewise. A percentage is null where the mean size is within the margin. Agreement between methods doesn't show that they're right.", "quantities": [{"quantity": "the threshold at 0 K of dissociative attachment, with the electron on what is lost, in eV", "methods_and_checks": ["A threshold is the least energy that an electron has to bring for the parts at rest, with no barrier or resonance calculated, and a negative one means that the step gives out energy. Single points in PySCF, in a triple-zeta basis with diffuse functions (quadruple zeta for CCSD(T)), on ωB97X-D3(BJ) structures, with a shared spin–orbit shift and, unless the value is vertical, zero-point energy. A member may never have been made. Each ion has the lowest form that any start reached. Other isomers weren't searched for, and may lie lower. Thresholds of attachment aren't checked against measurements."], "members": [{"member": "e⁻ + BEt → B + C2H5⁻", "ωB97M-V": 4.08, "PBE0-D3(BJ)": 4.07, "r²SCAN-D4": 3.93, "B2GP-PLYP-D3(BJ)": 3.98, "CCSD(T)": 3.92}, {"member": "e⁻ + BMeEt → BMe + C2H5⁻", "ωB97M-V": 3.2, "PBE0-D3(BJ)": 3.66, "r²SCAN-D4": 3.68, "B2GP-PLYP-D3(BJ)": 3.43, "CCSD(T)": 3.14}, {"member": "e⁻ + BMe2Et → BMe2 + C2H5⁻", "ωB97M-V": 4.56, "PBE0-D3(BJ)": 4.48, "r²SCAN-D4": 4.32, "B2GP-PLYP-D3(BJ)": 4.5, "CCSD(T)": 4.49}], "agreement": {"margin": 0.05, "all methods": {"on_each_member's_sign": {"agree": 3, "disagree": 0}, "on_each_pair's_order": {"agree": 3, "disagree": 0}}, "PBE0-D3(BJ) against ωB97M-V": {"on_each_member's_sign": {"agree": 3, "disagree": 0}, "on_each_pair's_order": {"agree": 3, "disagree": 0}, "mean_difference": 0.123, "mean_absolute_difference_as_percent_of_the_mean_size": 4.6, "mean_absolute_difference_in_changes_between_members_as_percent_of_their_mean_size": 39.7}, "r²SCAN-D4 against ωB97M-V": {"on_each_member's_sign": {"agree": 3, "disagree": 0}, "on_each_pair's_order": {"agree": 3, "disagree": 0}, "mean_difference": 0.03, "mean_absolute_difference_as_percent_of_the_mean_size": 7.3, "mean_absolute_difference_in_changes_between_members_as_percent_of_their_mean_size": 52.9}, "B2GP-PLYP-D3(BJ) against ωB97M-V": {"on_each_member's_sign": {"agree": 3, "disagree": 0}, "on_each_pair's_order": {"agree": 3, "disagree": 0}, "mean_difference": 0.0233, "mean_absolute_difference_as_percent_of_the_mean_size": 3.3, "mean_absolute_difference_in_changes_between_members_as_percent_of_their_mean_size": 24.3}, "CCSD(T) against ωB97M-V": {"on_each_member's_sign": {"agree": 3, "disagree": 0}, "on_each_pair's_order": {"agree": 3, "disagree": 0}, "mean_difference": -0.0967, "mean_absolute_difference_as_percent_of_the_mean_size": 2.4, "mean_absolute_difference_in_changes_between_members_as_percent_of_their_mean_size": 7.4}}}, {"quantity": "the threshold at 0 K of dissociative ionisation, in eV", "methods_and_checks": ["A threshold is the least energy that an electron has to bring for the parts at rest, with no barrier or resonance calculated, and a negative one means that the step gives out energy. Single points in PySCF, in a triple-zeta basis with diffuse functions (quadruple zeta for CCSD(T)), on ωB97X-D3(BJ) structures, with a shared spin–orbit shift and, unless the value is vertical, zero-point energy. A member may never have been made. Each ion has the lowest form that any start reached. Other isomers weren't searched for, and may lie lower. The check that follows covers only the members that are marked as within it. On 16 measured thresholds of dissociative ionisation (of halomethanes, three hydrides and three carbonyls), ωB97M-V is off by a mean of 0.25 eV (2.1%), which passes the limit of 3% that was set beforehand, as do its trends."], "members": [{"member": "e⁻ + BEt → B⁺ + C2H5 + 2 e⁻", "ωB97M-V": 12.08, "PBE0-D3(BJ)": 12.33, "r²SCAN-D4": 12.25, "B2GP-PLYP-D3(BJ)": 12.1, "CCSD(T)": 11.93}, {"member": "e⁻ + BMeEt → BMe⁺ + C2H5 + 2 e⁻", "ωB97M-V": 11.75, "PBE0-D3(BJ)": 11.8, "r²SCAN-D4": 11.6, "B2GP-PLYP-D3(BJ)": 11.69, "CCSD(T)": 11.78}, {"member": "e⁻ + BMe2Et → BMe2⁺ + C2H5 + 2 e⁻", "ωB97M-V": 10.18, "PBE0-D3(BJ)": 10.17, "r²SCAN-D4": 9.99, "B2GP-PLYP-D3(BJ)": 10.15, "CCSD(T)": 10.33}], "agreement": {"margin": 0.05, "all methods": {"on_each_member's_sign": {"agree": 3, "disagree": 0}, "on_each_pair's_order": {"agree": 3, "disagree": 0}}, "PBE0-D3(BJ) against ωB97M-V": {"on_each_member's_sign": {"agree": 3, "disagree": 0}, "on_each_pair's_order": {"agree": 3, "disagree": 0}, "mean_difference": 0.0967, "mean_absolute_difference_as_percent_of_the_mean_size": 0.9, "mean_absolute_difference_in_changes_between_members_as_percent_of_their_mean_size": 13.7}, "r²SCAN-D4 against ωB97M-V": {"on_each_member's_sign": {"agree": 3, "disagree": 0}, "on_each_pair's_order": {"agree": 3, "disagree": 0}, "mean_difference": -0.0567, "mean_absolute_difference_as_percent_of_the_mean_size": 1.5, "mean_absolute_difference_in_changes_between_members_as_percent_of_their_mean_size": 18.9}, "B2GP-PLYP-D3(BJ) against ωB97M-V": {"on_each_member's_sign": {"agree": 3, "disagree": 0}, "on_each_pair's_order": {"agree": 3, "disagree": 0}, "mean_difference": -0.0233, "mean_absolute_difference_as_percent_of_the_mean_size": 0.3, "mean_absolute_difference_in_changes_between_members_as_percent_of_their_mean_size": 4.2}, "CCSD(T) against ωB97M-V": {"on_each_member's_sign": {"agree": 3, "disagree": 0}, "on_each_pair's_order": {"agree": 3, "disagree": 0}, "mean_difference": 0.01, "mean_absolute_difference_as_percent_of_the_mean_size": 1.0, "mean_absolute_difference_in_changes_between_members_as_percent_of_their_mean_size": 15.8}}}, {"quantity": "the threshold at 0 K of dissociative attachment, with the electron on what remains, in eV", "methods_and_checks": ["A threshold is the least energy that an electron has to bring for the parts at rest, with no barrier or resonance calculated, and a negative one means that the step gives out energy. Single points in PySCF, in a triple-zeta basis with diffuse functions (quadruple zeta for CCSD(T)), on ωB97X-D3(BJ) structures, with a shared spin–orbit shift and, unless the value is vertical, zero-point energy. A member may never have been made. Each ion has the lowest form that any start reached. Other isomers weren't searched for, and may lie lower. Thresholds of attachment aren't checked against measurements."], "members": [{"member": "e⁻ + BEt → B⁻ + C2H5", "ωB97M-V": 3.51, "PBE0-D3(BJ)": 3.22, "r²SCAN-D4": 2.91, "B2GP-PLYP-D3(BJ)": 3.41, "CCSD(T)": 3.44}, {"member": "e⁻ + BMe2Et → BMe2⁻ + C2H5", "ωB97M-V": 4.26, "PBE0-D3(BJ)": 4.21, "r²SCAN-D4": 4.03, "B2GP-PLYP-D3(BJ)": 4.2, "CCSD(T)": 4.1}], "agreement": {"margin": 0.05, "all methods": {"on_each_member's_sign": {"agree": 2, "disagree": 0}, "on_each_pair's_order": {"agree": 1, "disagree": 0}}, "PBE0-D3(BJ) against ωB97M-V": {"on_each_member's_sign": {"agree": 2, "disagree": 0}, "on_each_pair's_order": {"agree": 1, "disagree": 0}, "mean_difference": -0.17, "mean_absolute_difference_as_percent_of_the_mean_size": 4.4, "mean_absolute_difference_in_changes_between_members_as_percent_of_their_mean_size": 32.0}, "r²SCAN-D4 against ωB97M-V": {"on_each_member's_sign": {"agree": 2, "disagree": 0}, "on_each_pair's_order": {"agree": 1, "disagree": 0}, "mean_difference": -0.415, "mean_absolute_difference_as_percent_of_the_mean_size": 10.7, "mean_absolute_difference_in_changes_between_members_as_percent_of_their_mean_size": 49.3}, "B2GP-PLYP-D3(BJ) against ωB97M-V": {"on_each_member's_sign": {"agree": 2, "disagree": 0}, "on_each_pair's_order": {"agree": 1, "disagree": 0}, "mean_difference": -0.08, "mean_absolute_difference_as_percent_of_the_mean_size": 2.1, "mean_absolute_difference_in_changes_between_members_as_percent_of_their_mean_size": 5.3}, "CCSD(T) against ωB97M-V": {"on_each_member's_sign": {"agree": 2, "disagree": 0}, "on_each_pair's_order": {"agree": 1, "disagree": 0}, "mean_difference": -0.115, "mean_absolute_difference_as_percent_of_the_mean_size": 3.0, "mean_absolute_difference_in_changes_between_members_as_percent_of_their_mean_size": 12.0}}}]}